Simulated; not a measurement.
{"formula": "BaCuTeF", "space_group": "P4/nmm", "property": "the gap in a hybrid whose exact exchange follows the crystal's screening at every distance", "method": {"name": "a range-separated dielectric-dependent hybrid, starting from the crystal as relaxed in r²SCAN", "program": "dft", "run_in": "DD-RSH-CAM with spin–orbit coupling", "in_general": "DD-RSH-CAM (Chen et al., 2018, Phys. Rev. Materials 2, 073803) has full exact exchange at short range, and at long range a share 1/ε∞, by r²SCAN. Elements beyond Ni bring spin–orbit coupling, except beside some lanthanides. Zero-point motion is omitted. On 37 semiconductors without O or Cu, at measured cells, its mean error was 0.16 eV, and plain HSE06's 0.22. Many oxides' gaps are 0.5 to 1 eV too wide. The DFT code gives the permittivity, the screening and the levels. Our own scripts fit the range, and find the band edges, taking levels between the k-mesh's points from a like hybrid of shorter range.", "caveats": ["In our tests DD-RSH-CAM gives Cu₂O its measured gap, but makes those of CuCl, CuBr and CuI 0.5 to 0.8 eV too wide."]}, "notes": ["The DFT code calculated the crystal as relaxed in r²SCAN, with no atom moved, and made its orbitals self-consistent in the dielectric-dependent hybrid DD-RSH-CAM. Here its share of exact exchange falls from 100% at short range to 16.3% at long range, and the rest is PBE's. The share is half way down when two electrons are 0.38 Å apart.", "In our tests DD-RSH-CAM gives Cu₂O its measured gap, but makes those of CuCl, CuBr and CuI 0.5 to 0.8 eV too wide."], "structure": {"origin_choice": 2, "cell": {"a": 4.422, "c": 9.415}, "sites": [["Ba", "2c", 0.25, 0.25, 0.3433], ["Cu", "2a", 0.75, 0.25, 0], ["Te", "2c", 0.25, 0.25, 0.8401], ["F", "2b", 0.75, 0.25, 0.5]], "relaxed_in": "r²SCAN", "starting_structure": "a calculated one from the Materials Project"}, "values": {"band_gap_by_DD-RSH-CAM_in_eV": 2.4, "excess_of_the_least_direct_gap_over_the_band_gap_by_DD-RSH-CAM_in_eV": 0, "electronic_permittivity_by_r²SCAN": 6.14, "inverse_range_of_the_screening_in_Å⁻¹": 1.25}, "notes_on_the_results": {"notes": ["The share at long range is the inverse of the electronic permittivity, which by perturbation theory in r²SCAN is 6.14, the mean of the principal values 4.63, 6.90 and 6.90.", "The inverse range, μ = 1.25 Å⁻¹, is fitted to the screening, as calculated at 774 wavevectors in the random-phase approximation on r²SCAN's bands.", "Band gap in DD-RSH-CAM, with spin–orbit coupling: 2.40 eV, direct, at Γ. Without the coupling the band gap is 2.64 eV."]}, "run_times": {"this_calculation": ["r²SCAN DFPT permittivity and Born charges with their ground state (8 atoms, 128 k-points, further k-points of its own for the field's response): 32 s on 16 vCPUs (AMD EPYC).", "RPA@r²SCAN dielectric matrix at one q-point with its ground state (8 atoms, 4 k-points, 768 empty bands, 150 eV screening cutoff): 16 s on 16 vCPUs (AMD EPYC).", "DD-RSH-CAM single point (8 atoms, 72 k-points): 48 s on 16 vCPUs (Intel Xeon).", "DD-RSH-CAM+SOC single point (8 atoms, 72 k-points): 3.6 min on 16 vCPUs (AMD EPYC).", "Together these used 83 vCPU-minutes."]}}